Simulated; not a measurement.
{"formula": "Na3LiPu2Se6", "space_group": "C2/m", "property": "a calculation that gave no result", "of": {"calculation": "an absorption spectrum", "settings": {"gap": "HSE06", "wavelength": 589, "thickness": 500}}, "method": {"name": "an absorption spectrum, for the crystal as relaxed in r²SCAN+rVV10", "program": "dft"}, "notes": ["The remaining notes are on the crystal's structure and ground state.", "A partly filled 5f shell has several states in r²SCAN, and a calculation can end in one that is up to 0.1 eV per atom above the lowest, with another gap and another ranking of the magnetic orders.", "r²SCAN+rVV10 can choose the wrong magnetic order, or give one to a crystal that really has none."], "caution": "The crystal's structure or ground state is in some doubt; see the notes after the results.", "structure": {"cell": {"a": 7.076, "b": 12.429, "c": 7.184, "beta": 109.53}, "sites": [["Na", "2a", 0, 0, 0], ["Na", "4g", 0, 0.337, 0], ["Li", "2d", 0, 0.5, 0.5], ["Pu", "4h", 0, 0.1667, 0.5], ["Se", "4i", 0.2357, 0, 0.7299], ["Se", "8j", 0.2466, 0.3292, 0.7297]], "relaxed_in": "r²SCAN+rVV10", "starting_structure": "a calculated one from the Alexandria database"}, "ground_state": {"method": "r²SCAN+rVV10", "program": "dft", "energy_above_hull_meV_per_atom": 12, "magnetic_order": "ferromagnetic"}, "notes_on_the_results": {"notes": ["The electrons settled in another state when the spectrum was calculated.", "The remaining notes are on the crystal's structure and ground state.", "The ground state's moments on plutonium are the spins alone, without the orbital moments that spin–orbit coupling brings. The real moments on plutonium, and their order, may be quite different, or they may vanish.", "In r²SCAN+rVV10, a gap as narrow as this crystal's is often half the real one, or less."]}, "run_times": {"this_calculation": ["r²SCAN+rVV10 single point with independent-particle optics (12 atoms, 160 k-points, 1 k-point for the optics, 40 empty bands, spin-polarised): 78 s on 16 vCPUs (AMD EPYC)."]}}